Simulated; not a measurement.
{"formula": "Sr2YMg", "space_group": "P4mm", "property": "a calculation that gave no result", "of": {"calculation": "magnetocrystalline anisotropy", "settings": {"functional": "r2SCAN", "self-consistent": false}}, "method": {"name": "magnetocrystalline anisotropy, for the crystal as relaxed in r²SCAN", "program": "dft"}, "notes": ["The remaining notes are on the crystal's structure and ground state.", "r²SCAN can give a metal moments that are too large, or that the real one lacks, and can choose the wrong order."], "structure": {"cell": {"a": 4.019, "c": 10.049}, "sites": [["Sr", "1a", 0, 0, 0], ["Sr", "1b", 0.5, 0.5, 0.3405], ["Y", "1a", 0, 0, 0.612], ["Mg", "1b", 0.5, 0.5, 0.7742]], "relaxed_in": "r²SCAN", "starting_structure": "a calculated one from the Alexandria database"}, "ground_state": {"method": "r²SCAN", "program": "dft", "energy_above_hull_meV_per_atom": 95, "magnetic_order": "ferromagnetic"}, "notes_on_the_results": {"notes": ["The anisotropy is not settled, since the spins' response to spin–orbit coupling could not be solved."]}, "run_times": {"this_calculation": ["r²SCAN single point with force-theorem magnetic anisotropy, stopped by an error (4 atoms, 324 k-points, spin-polarised): 30 s on 16 vCPUs (AMD EPYC)."]}}